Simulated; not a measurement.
{"material": "amorphous Sc₂O₃ on monolayer WSe₂", "family": "amorphous insulators on monolayer channels", "design": {"channel": "WSe2", "host": "Sc", "guest": null, "share": 0.3, "nitrogen": 0}, "what": "one periodic stack of amorphous Sc₂O₃ and monolayer WSe₂, with two interfaces", "formula": "Sc50W12H8O79Se24", "method": "A stack is periodic, with one perfect trigonal prismatic sheet of 12 formula units between the two faces of a film of the insulator. The film was melted and quenched alone by the learned potential PET-MAD, with every mass set to 25 u, and four hydrogens on each face, which extra anions balance (two H₂O in an oxide). Restraints kept it within 21 Å, the anions apart, and each hydrogen on an anion near its face. That potential, with D3's dispersion, laid the sheet on the film and set the stack's height. Then r²SCAN+rVV10 relaxed its atoms for up to about eight steps at Γ, and r²SCAN at one other k-point lined up the sheet and the film's middle by the potentials at their atoms. The insulator's edges are medians over 6 cells of the glass alone, which PET-MAD quenched and r²SCAN relaxed. They are from PBE0 with 1/ε∞ of exact exchange, in one snapshot of PET-MAD's zero-point and 300 K vibrations. The sheet is cut from the 2H crystal, as r²SCAN+rVV10 relaxes that. Its edges are the free sheet's in HSE06, each moved as spin–orbit coupling moves r²SCAN's. The code is our DFT code, but for the crystal, the spin–orbit shifts and the glass's ε∞, which are VASP's.", "check_against_measurements": {"summary": "This method failed its check, against 20 barriers for holes by photoemission on MoS₂ and WS₂ of one or more layers. A change of insulator was 1.31 eV off (root mean square), where 0.5 was allowed and predicting no change gives 1.28. The values were 1.0 eV off, and the worst, one each of TiO₂ and ZnO, 2.5 eV. Three changes of channel on silica were 0.95 eV off, against 0.57. Six conduction edges by internal photoemission were from 0.4 eV too low to 1.4 eV too high. These figures are from before hydrogen was tethered to the anions in the melt. The channel's gap, which the barrier for electrons subtracts, is unchecked, as are the density, the permittivity and the bonds.", "properties": {}}, "caveats": ["The barriers rest on the dipoles of the film's faces, which the potential and the assumed amount of hydrogen set, and the standard errors leave that out. The potential feels no long-range field, and nothing keeps a film unpolarised. So a stack's barriers are for the film's middle, between faces whose own can differ by 2 eV. An insulator that is grown on a sheet may meet it quite differently, and its screening of the sheet's gap isn't included.", "A stack has a gap if r²SCAN gives it over 0.3 eV at its one k-point. The others are averaged in, and the mean is unsound if they are the majority.", "By our own rule, a cell is partly crystallised if its cations' strongest Bragg peak is over half a perfect crystal's. Glassy ones have 0.15 to 0.4 of it, and some lie between.", "The hybrid's gaps of these glasses can miss those of real films by about 2 eV either way. Silica's is 9.9 eV against a measured 8.9 (Afanas'ev and Stesmans, 2000).", "The quick quench leaves defects in some films, such as molecules of water, or silicon with under four anions."], "this_stack": {"electron_barrier_ev": 1.759, "hole_barrier_ev": 2.255, "r2scan_gap_at_one_k_point_ev": 2.185}, "mean_of_all_stacks": {"electron_barrier_ev": 1.898, "hole_barrier_ev": 2.117, "percent_with_a_gap": 100.0}, "partly_crystallised": false, "strongest_bragg_peak_of_the_cations": 0.326, "closest_pair_across_without_hydrogen": {"atoms": "Se–O", "angstrom": 2.71}, "hydrogens_on_no_anion": 0, "quench_ps": 13.8, "structure_from_learned_potential": {"lattice_angstrom": [[11.424, 0.0, 0.0], [-5.712, 9.894, 0.0], [0.0, 0.0, 22.527]], "sites_fractional": [["W", 0.1823, 0.7106, 0.0622], ["Se", 0.8507, 0.3785, 0.9873], ["Se", 0.8493, 0.3778, 0.1361], ["W", 0.3487, 0.044, 0.0616], ["Se", 0.0173, 0.7118, 0.9878], ["Se", 0.0163, 0.7121, 0.1353], ["W", 0.1831, 0.2121, 0.0618], ["Se", 0.8494, 0.8772, 0.9881], ["Se", 0.8506, 0.8789, 0.135], ["W", 0.3466, 0.5421, 0.064], ["Se", 0.0178, 0.2127, 0.9873], ["Se", 0.0166, 0.2116, 0.1356], ["W", 0.516, 0.8794, 0.063], ["Se", 0.1835, 0.5443, 0.9886], ["Se", 0.1804, 0.5439, 0.137], ["W", 0.5162, 0.38, 0.0612], ["Se", 0.1833, 0.0455, 0.9877], ["Se", 0.1834, 0.0452, 0.1357], ["W", 0.6832, 0.7117, 0.0627], ["Se", 0.349, 0.3792, 0.9881], ["Se", 0.3499, 0.3763, 0.1365], ["W", 0.8521, 0.0459, 0.0612], ["Se", 0.5118, 0.7099, 0.992], ["Se", 0.5159, 0.7119, 0.137], ["W", 0.6851, 0.2125, 0.0614], ["Se", 0.3499, 0.8774, 0.9885], ["Se", 0.3482, 0.8782, 0.1357], ["W", 0.8508, 0.5448, 0.0617], ["Se", 0.5165, 0.2117, 0.9878], ["Se", 0.5167, 0.213, 0.1331], ["W", 0.0171, 0.8787, 0.0617], ["Se", 0.6839, 0.5467, 0.9883], ["Se", 0.6842, 0.545, 0.135], ["W", 0.0161, 0.3781, 0.062], ["Se", 0.6832, 0.0437, 0.9881], ["Se", 0.6866, 0.0464, 0.1345], ["O", 0.3254, 0.0847, 0.6245], ["O", 0.3943, 0.7896, 0.663], ["Sc", 0.782, 0.2992, 0.6386], ["O", 0.702, 0.4965, 0.4647], ["O", 0.0471, 0.1109, 0.3772], ["O", 0.7431, 0.6139, 0.33], ["O", 0.1079, 0.0339, 0.7605], ["Sc", 0.245, 0.4926, 0.7727], ["Sc", 0.0724, 0.8204, 0.7769], ["O", 0.4706, 0.1329, 0.814], ["Sc", 0.1606, 0.0962, 0.312], ["O", 0.3658, 0.1697, 0.3209], ["O", 0.7995, 0.9348, 0.6727], ["O", 0.7023, 0.7036, 0.4869], ["Sc", 0.8668, 0.0337, 0.3339], ["O", 0.3507, 0.3257, 0.6312], ["Sc", 0.7453, 0.0596, 0.7084], ["Sc", 0.2863, 0.1315, 0.8146], ["O", 0.7289, 0.3192, 0.3168], ["O", 0.5997, 0.4381, 0.8425], ["O", 0.4251, 0.913, 0.5571], ["Sc", 0.4085, 0.9741, 0.6532], ["O", 0.9973, 0.7678, 0.4393], ["O", 0.9314, 0.5369, 0.5143], ["Sc", 0.4884, 0.4745, 0.686], ["O", 0.3563, 0.0073, 0.4386], ["O", 0.4333, 0.5443, 0.7531], ["O", 0.8462, 0.8572, 0.3786], ["Sc", 0.5187, 0.5515, 0.4496], ["Sc", 0.9498, 0.2218, 0.5177], ["Sc", 0.3159, 0.9162, 0.3594], ["Sc", 0.0493, 0.9777, 0.4424], ["O", 0.9891, 0.026, 0.2634], ["Sc", 0.6298, 0.6686, 0.573], ["Sc", 0.1182, 0.326, 0.3797], ["Sc", 0.7456, 0.3526, 0.4946], ["O", 0.896, 0.5033, 0.6526], ["O", 0.5205, 0.6589, 0.6445], ["O", 0.5463, 0.7142, 0.4012], ["Sc", 0.4023, 0.7191, 0.5839], ["Sc", 0.6691, 0.9078, 0.8337], ["Sc", 0.0598, 0.564, 0.5844], ["Sc", 0.5435, 0.9306, 0.276], ["O", 0.5322, 0.062, 0.2258], ["O", 0.1307, 0.5049, 0.3521], ["O", 0.2197, 0.9182, 0.846], ["Sc", 0.8577, 0.666, 0.4994], ["Sc", 0.2401, 0.467, 0.5113], ["O", 0.832, 0.1136, 0.5872], ["Sc", 0.5091, 0.2877, 0.6038], ["O", 0.1363, 0.5011, 0.7023], ["O", 0.1455, 0.2816, 0.5501], ["Sc", 0.5824, 0.3076, 0.768], ["O", 0.1439, 0.9341, 0.5287], ["O", 0.2172, 0.1514, 0.4581], ["O", 0.0576, 0.3854, 0.461], ["Sc", 0.412, 0.2059, 0.4371], ["Sc", 0.8713, 0.9656, 0.5906], ["O", 0.9055, 0.5202, 0.387], ["O", 0.3866, 0.2638, 0.745], ["O", 0.2802, 0.9081, 0.7303], ["O", 0.9695, 0.361, 0.5857], ["O", 0.4926, 0.4009, 0.3905], ["O", 0.8767, 0.2584, 0.7032], ["Sc", 0.2337, 0.1665, 0.6869], ["Sc", 0.7113, 0.1654, 0.3874], ["O", 0.4313, 0.2646, 0.5213], ["Sc", 0.8078, 0.6086, 0.6646], ["O", 0.8559, 0.0462, 0.7908], ["O", 0.5229, 0.9137, 0.8723], ["O", 0.6996, 0.8928, 0.2803], ["O", 0.0623, 0.3783, 0.8112], ["Sc", 0.6927, 0.4417, 0.3765], ["O", 0.5464, 0.3776, 0.2553], ["Sc", 0.6929, 0.6351, 0.8102], ["O", 0.4572, 0.5886, 0.2967], ["Sc", 0.4096, 0.3818, 0.3115], ["Sc", 0.9592, 0.4333, 0.7557], ["O", 0.5775, 0.9453, 0.7582], ["Sc", 0.6658, 0.736, 0.3311], ["O", 0.1324, 0.9123, 0.3422], ["Sc", 0.0777, 0.8755, 0.6151], ["O", 0.6455, 0.866, 0.547], ["O", 0.6485, 0.7346, 0.8759], ["Sc", 0.6403, 0.0476, 0.5568], ["O", 0.8908, 0.7729, 0.8094], ["O", 0.3677, 0.7916, 0.3064], ["Sc", 0.94, 0.435, 0.3166], ["Sc", 0.0568, 0.1984, 0.7974], ["O", 0.9889, 0.626, 0.282], ["Sc", 0.5006, 0.7416, 0.7245], ["O", 0.1536, 0.7522, 0.6223], ["Sc", 0.3367, 0.6472, 0.3658], ["O", 0.6551, 0.2508, 0.5656], ["O", 0.0728, 0.0541, 0.6195], ["O", 0.2062, 0.6509, 0.514], ["O", 0.0476, 0.6398, 0.7653], ["Sc", 0.9469, 0.7314, 0.352], ["Sc", 0.8832, 0.8996, 0.7444], ["Sc", 0.2088, 0.7062, 0.7077], ["O", 0.5315, 0.0496, 0.3402], ["O", 0.6781, 0.7826, 0.7658], ["O", 0.2024, 0.2242, 0.8502], ["Sc", 0.269, 0.8621, 0.4991], ["O", 0.3103, 0.4808, 0.4229], ["O", 0.2167, 0.3015, 0.3081], ["O", 0.7178, 0.9964, 0.3933], ["O", 0.862, 0.7581, 0.5846], ["Sc", 0.7254, 0.8786, 0.4565], ["O", 0.6322, 0.5066, 0.6104], ["O", 0.2498, 0.7476, 0.4114], ["O", 0.6123, 0.288, 0.6802], ["O", 0.7705, 0.1838, 0.4796], ["O", 0.447, 0.5829, 0.5275], ["Sc", 0.4191, 0.9367, 0.8098], ["O", 0.6174, 0.2594, 0.4247], ["Sc", 0.1146, 0.3539, 0.6402], ["Sc", 0.0734, 0.5722, 0.4398], ["O", 0.9178, 0.0076, 0.4959], ["O", 0.9627, 0.7973, 0.694], ["O", 0.2338, 0.5321, 0.5983], ["O", 0.9109, 0.2419, 0.3445], ["Sc", 0.5408, 0.1944, 0.2803], ["O", 0.1525, 0.2818, 0.7176], ["O", 0.6719, 0.5317, 0.7314], ["O", 0.3291, 0.6982, 0.7754], ["O", 0.6144, 0.063, 0.6456], ["Sc", 0.2317, 0.1575, 0.5487], ["O", 0.7751, 0.3491, 0.798], ["H", 0.4357, 0.6005, 0.2565], ["H", 0.9471, 0.9808, 0.2268], ["H", 0.6255, 0.4558, 0.24], ["H", 0.03, 0.6676, 0.2448], ["H", 0.191, 0.8933, 0.8865], ["H", 0.5782, 0.6959, 0.9053], ["H", 0.7744, 0.3534, 0.8407], ["H", 0.5588, 0.4044, 0.8805]]}, "structure_after_r2scan": {"lattice_angstrom": [[11.424, 0.0, 0.0], [-5.712, 9.894, 0.0], [0.0, 0.0, 22.527]], "sites_fractional": [["W", 0.1853, 0.7342, 0.0597], ["Se", 0.8522, 0.4018, 0.9854], ["Se", 0.8516, 0.4007, 0.1342], ["W", 0.3512, 0.0669, 0.0596], ["Se", 0.0187, 0.7343, 0.9854], ["Se", 0.0191, 0.7357, 0.1336], ["W", 0.186, 0.2352, 0.0596], ["Se", 0.8507, 0.8994, 0.9851], ["Se", 0.8526, 0.9023, 0.1328], ["W", 0.3495, 0.5663, 0.0619], ["Se", 0.0206, 0.2361, 0.9846], ["Se", 0.0188, 0.2345, 0.1336], ["W", 0.5188, 0.904, 0.0608], ["Se", 0.186, 0.5674, 0.9859], ["Se", 0.1826, 0.5673, 0.135], ["W", 0.5188, 0.4021, 0.0601], ["Se", 0.1857, 0.0687, 0.9851], ["Se", 0.1857, 0.0682, 0.1339], ["W", 0.6849, 0.7342, 0.0607], ["Se", 0.3525, 0.4033, 0.986], ["Se", 0.3519, 0.3996, 0.1351], ["W", 0.8539, 0.0689, 0.0584], ["Se", 0.5147, 0.7344, 0.9897], ["Se", 0.5181, 0.7359, 0.1355], ["W", 0.6862, 0.2344, 0.0594], ["Se", 0.3528, 0.9012, 0.9856], ["Se", 0.3498, 0.9005, 0.1341], ["W", 0.8518, 0.5678, 0.06], ["Se", 0.5184, 0.2347, 0.9854], ["Se", 0.5187, 0.2342, 0.1325], ["W", 0.0193, 0.902, 0.0593], ["Se", 0.6856, 0.5689, 0.9863], ["Se", 0.6857, 0.568, 0.1345], ["W", 0.0184, 0.4011, 0.0597], ["Se", 0.6851, 0.0676, 0.985], ["Se", 0.6903, 0.0699, 0.133], ["O", 0.3307, 0.0855, 0.6243], ["O", 0.3936, 0.7814, 0.6638], ["Sc", 0.7851, 0.292, 0.6395], ["O", 0.7002, 0.4901, 0.4648], ["O", 0.0469, 0.1074, 0.3784], ["O", 0.7433, 0.6098, 0.3305], ["O", 0.1068, 0.0241, 0.761], ["Sc", 0.2443, 0.4892, 0.7762], ["Sc", 0.0697, 0.8103, 0.7777], ["O", 0.4714, 0.1231, 0.8118], ["Sc", 0.1605, 0.0927, 0.3127], ["O", 0.3651, 0.1666, 0.3186], ["O", 0.797, 0.9253, 0.6731], ["O", 0.7045, 0.6991, 0.4875], ["Sc", 0.8673, 0.0307, 0.3343], ["O", 0.3371, 0.3207, 0.6327], ["Sc", 0.7398, 0.0491, 0.7088], ["Sc", 0.2874, 0.1217, 0.8134], ["O", 0.7296, 0.3149, 0.3166], ["O", 0.5894, 0.4274, 0.8436], ["O", 0.4239, 0.9054, 0.5575], ["Sc", 0.4033, 0.9637, 0.6526], ["O", 0.9957, 0.7584, 0.4398], ["O", 0.9286, 0.5256, 0.5155], ["Sc", 0.4849, 0.4628, 0.6878], ["O", 0.3585, 0.0016, 0.4391], ["O", 0.4285, 0.5354, 0.7528], ["O", 0.847, 0.8537, 0.3792], ["Sc", 0.5215, 0.5474, 0.4497], ["Sc", 0.9518, 0.2175, 0.5201], ["Sc", 0.3164, 0.9118, 0.3598], ["Sc", 0.0474, 0.9701, 0.4418], ["O", 0.9897, 0.0204, 0.2644], ["Sc", 0.63, 0.6585, 0.5739], ["Sc", 0.1165, 0.3205, 0.3801], ["Sc", 0.7432, 0.3454, 0.4949], ["O", 0.8983, 0.496, 0.6522], ["O", 0.5225, 0.6525, 0.645], ["O", 0.5486, 0.7104, 0.4016], ["Sc", 0.4099, 0.7165, 0.5845], ["Sc", 0.6686, 0.8983, 0.834], ["Sc", 0.0609, 0.554, 0.5855], ["Sc", 0.5435, 0.928, 0.2756], ["O", 0.5312, 0.0589, 0.2247], ["O", 0.1295, 0.5004, 0.353], ["O", 0.2209, 0.9106, 0.8456], ["Sc", 0.8567, 0.6569, 0.5002], ["Sc", 0.2423, 0.4649, 0.5098], ["O", 0.8284, 0.1082, 0.589], ["Sc", 0.5093, 0.2796, 0.6048], ["O", 0.1398, 0.4927, 0.7032], ["O", 0.1493, 0.2773, 0.548], ["Sc", 0.5836, 0.3004, 0.7686], ["O", 0.1426, 0.9252, 0.5289], ["O", 0.2174, 0.1417, 0.4579], ["O", 0.057, 0.3794, 0.4614], ["Sc", 0.4125, 0.2009, 0.4382], ["Sc", 0.8667, 0.9586, 0.5911], ["O", 0.9024, 0.5124, 0.3876], ["O", 0.3881, 0.2572, 0.7434], ["O", 0.2765, 0.8996, 0.7293], ["O", 0.9797, 0.3528, 0.5903], ["O", 0.4919, 0.3948, 0.3906], ["O", 0.8583, 0.2477, 0.7101], ["Sc", 0.2293, 0.1542, 0.6875], ["Sc", 0.7121, 0.161, 0.3877], ["O", 0.4307, 0.2596, 0.5222], ["Sc", 0.8047, 0.596, 0.666], ["O", 0.8546, 0.0353, 0.7912], ["O", 0.5221, 0.9036, 0.8729], ["O", 0.7001, 0.8913, 0.2809], ["O", 0.0613, 0.3688, 0.8125], ["Sc", 0.6923, 0.4358, 0.3763], ["O", 0.5546, 0.3814, 0.2575], ["Sc", 0.6906, 0.6254, 0.8114], ["O", 0.4569, 0.5849, 0.2974], ["Sc", 0.4094, 0.3777, 0.3117], ["Sc", 0.9582, 0.4242, 0.7578], ["O", 0.5754, 0.9338, 0.7593], ["Sc", 0.666, 0.7329, 0.3308], ["O", 0.1318, 0.91, 0.3453], ["Sc", 0.0682, 0.861, 0.6149], ["O", 0.6463, 0.86, 0.5483], ["O", 0.6415, 0.7226, 0.8769], ["Sc", 0.638, 0.0423, 0.5575], ["O", 0.8885, 0.7636, 0.8107], ["O", 0.3684, 0.7882, 0.3065], ["Sc", 0.9392, 0.4302, 0.3169], ["Sc", 0.0561, 0.1888, 0.798], ["O", 0.9909, 0.6231, 0.2832], ["Sc", 0.4996, 0.7326, 0.7246], ["O", 0.1527, 0.7447, 0.6226], ["Sc", 0.3358, 0.6418, 0.3656], ["O", 0.6542, 0.2439, 0.5666], ["O", 0.0712, 0.0437, 0.6194], ["O", 0.2024, 0.6423, 0.5128], ["O", 0.0481, 0.6314, 0.7654], ["Sc", 0.9465, 0.7274, 0.3525], ["Sc", 0.8806, 0.8896, 0.7448], ["Sc", 0.2073, 0.6972, 0.7077], ["O", 0.5322, 0.0471, 0.3392], ["O", 0.6762, 0.7717, 0.7664], ["O", 0.2085, 0.2198, 0.8486], ["Sc", 0.2676, 0.8541, 0.4989], ["O", 0.3111, 0.4766, 0.4222], ["O", 0.216, 0.297, 0.309], ["O", 0.7185, 0.9923, 0.3941], ["O", 0.8591, 0.747, 0.5855], ["Sc", 0.7254, 0.8734, 0.4571], ["O", 0.6278, 0.4959, 0.6116], ["O", 0.2498, 0.7425, 0.4111], ["O", 0.6166, 0.2869, 0.6804], ["O", 0.7711, 0.1793, 0.4809], ["O", 0.4493, 0.5777, 0.527], ["Sc", 0.4168, 0.9242, 0.8103], ["O", 0.6171, 0.2537, 0.4246], ["Sc", 0.1411, 0.3538, 0.6387], ["Sc", 0.0715, 0.5655, 0.4398], ["O", 0.9176, 0.0023, 0.4968], ["O", 0.9595, 0.7862, 0.695], ["O", 0.242, 0.5327, 0.5972], ["O", 0.9106, 0.2377, 0.3446], ["Sc", 0.5415, 0.1922, 0.2795], ["O", 0.1447, 0.2663, 0.7178], ["O", 0.6689, 0.5246, 0.7324], ["O", 0.3289, 0.6941, 0.777], ["O", 0.6088, 0.0535, 0.6464], ["Sc", 0.2299, 0.148, 0.5487], ["O", 0.7803, 0.3663, 0.8023], ["H", 0.436, 0.5991, 0.2574], ["H", 0.9431, 0.9745, 0.2287], ["H", 0.6392, 0.4642, 0.2517], ["H", 0.0516, 0.6713, 0.2511], ["H", 0.1947, 0.8875, 0.8865], ["H", 0.5607, 0.6822, 0.9006], ["H", 0.779, 0.3926, 0.8428], ["H", 0.5212, 0.3931, 0.8739]]}, "definitions": "The barrier for holes is the channel's valence edge less the insulator's, and that for electrons is the insulator's conduction edge less the channel's. By our own rule, the glass's valence edge passes over one filled level for every 20 anions, which in oxides usually puts it 0.2 to 0.7 eV under the highest, and with nitrogen can put it further. Its conduction edge passes over up to as many empty levels that are spread over fewer than ten atoms.", "run_times": ["r²SCAN and HSE06 on the channel in our DFT code, 2 runs (3 to 12 atoms): 24 to 45 s each on 16 vCPUs (AMD EPYC, Intel Xeon).", "melt, quench and vibrations of the glass with PET-MAD, 6 runs (105 atoms): 959 to 2,937 s each on 4 vCPUs (AMD EPYC, Intel Xeon).", "r²SCAN relaxation of the glass in our DFT code, 6 runs (105 atoms): 75 to 466 s each on 16 vCPUs (AMD EPYC, Intel Xeon).", "levels of the glass in our DFT code, once with HSE06 and twice with dielectric-dependent PBE0, 6 runs (105 atoms): 253 to 497 s each on 16 vCPUs (AMD EPYC).", "melt and quench of the film with PET-MAD, 16 runs (137 atoms): 1,564 to 3,142 s each on 4 vCPUs (AMD EPYC).", "relaxation of the sheet on the film with PET-MAD and D3, 16 runs (173 atoms): 366 to 597 s each on 4 vCPUs (AMD EPYC, Intel Xeon).", "r²SCAN+rVV10 relaxation of the stack in our DFT code, 16 runs (173 atoms): 78 to 291 s each on 16 vCPUs (AMD EPYC, Intel Xeon)."]}